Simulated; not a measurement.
{"formula": "Y2MgPt4Ga3", "space_group": "P-4m2", "property": "Bader charges", "method": {"name": "r²SCAN, with Bader's analysis of the density", "program": "our DFT code", "known_error": "In our tests on over 100 crystals, our DFT code's and VASP's mean charges of an element differed by 0.01 e in the median, and by about 0.3 e at most, in perchlorates, where our DFT code's match a calculation with all the electrons."}, "notes": ["Sites are numbered by element in the order of the structure's list, and are given only where an element's atoms differ by 0.05 e or more.", "A Bader charge is not an oxidation state: in a salt it's usually smaller, and in an alloy it also counts how the atoms share the space.", "Our own script averages the atoms' charges, and gives any maximum of the density on a bond between two like atoms of a non-metal or metalloid to those atoms.", "Electrons between the atoms, as in an electride, count as an atom's unless the density has a maximum there.", "The values leave out spin–orbit coupling."], "values": {"mean_charges_e": {"Y": 1.84, "Mg": 1.58, "Pt": -1.53, "Ga": 0.28}, "charges_of_unlike_sites_e": {"Pt1": -0.96, "Pt2": -0.98, "Pt3": -2.08, "Ga1": 0.11, "Ga2": 0.36}, "mean_basin_volumes_Å3": {"Y": 15.5, "Mg": 5.7, "Pt": 25.9, "Ga": 15.0}}, "structure": {"cell": {"a": 4.055, "c": 11.278}, "sites": [["Y", "2g", 0, 0.5, 0.2565], ["Mg", "1a", 0, 0, 0], ["Pt", "1c", 0.5, 0.5, 0.5], ["Pt", "1d", 0, 0, 0.5], ["Pt", "2g", 0, 0.5, 0.8499], ["Ga", "1b", 0.5, 0.5, 0], ["Ga", "2g", 0, 0.5, 0.6312]], "relaxed_in": "r²SCAN", "starting_structure": "a calculated one from the Alexandria database"}, "ground_state": {"method": "r²SCAN", "program": "our DFT code", "energy_above_hull_meV_per_atom": 47, "magnetic_order": "none"}, "run_times": {"this_property": ["Our DFT code, r²SCAN single point with Bader charges (10 atoms, 432 k-points): 37 s on 4 vCPUs (AMD EPYC)."]}}